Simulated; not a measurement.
{"material": "amorphous C₆₅H₃₅ at 1.672 g/cm³", "family": "covalent amorphous films", "design": {"base": "C", "second": "H", "second_percent": 35, "third": null, "third_percent": 0, "fourth": null, "fourth_percent": 0, "packing": 63}, "nominal_atomic_percent": {"C": 65.0, "H": 35.0}, "method": "One cell of this glass, which learned potentials quenched from the melt and DFT then relaxed. One cell's values scatter about the glass's. Springs hindered gas molecules from forming while it was hot, and where there is Si they also hinder any O from bonding to C or H. The density is an input. So fast a quench leaves far more dangling bonds than a real film has, and the composition may really crystallise or unmix. VASP then calculated the cells in r²SCAN+rVV10 at one k-point, without spin. A cell counts as relaxed if no force is over 0.15 eV/Å. A learned potential proposes how the ions follow a strain or a field, and directions in which it slides are pinned. That can leave one cell's modulus a fifth too high. The moduli are Voigt's averages, an upper bound. Neighbours are counted within 0.4 Å of the sum of their covalent radii but not across four-membered rings, and their means are over the atoms other than hydrogen. The mean bond length averages each kind of bond's median, and leaves out bonds to hydrogen. The formation energy is from the elements' crystals and molecules, whose runs had their own cutoff and k-meshes, with no correction. The electrons' responses are plain r²SCAN's. The spectrum is of independent electrons on a finer mesh, with the empty bands raised by HSE06's shift. The index is at 633 nm, from ε∞ in a finite field, with that spectrum's dispersion. A defect's absorption can pull a cell's index below √ε∞.", "check_against_measurements": {"summary": "Against measurements on deposited films, at their measured densities, this method's mean error, and its root-mean-square error in a change, were: Young's modulus 15% high and 31% (9 cases, and 4 with no value); index 31% high and 76% (10 cases, and 7 with no value); dielectric constant κ 4% low and 23% (13 cases, and 1 with no value). Over amorphous materials of all sorts, they were 1% high and 2% for 50 bond lengths, and 1% high and 13% for 53 coordination numbers. The index did no better than predicting no change. No formation energy or thermal conductivity was compared.", "properties": {"Young's modulus": {"bar": "missed, with an error in a change of 31%, against a bar of 22% and 143% for predicting no change", "least_change_taken_as_resolved": "37%"}, "dielectric constant κ": {"bar": "missed, with an error in a change of 23%, against a bar of 15% and 40% for predicting no change", "least_change_taken_as_resolved": "27%"}, "mean bond length": {"bar": "missed, with an error in a change of 2.7% among films, against a bar of 2% and 22% for predicting no change", "least_change_taken_as_resolved": "4%"}, "mean coordination number": {"bar": "missed, with an error in a change of 13% (15% among films), against a bar of 10% and 69% for predicting no change", "least_change_taken_as_resolved": "17%"}}, "failed": {"refractive index": "an error in a change of 76%, against a bar of 3.5% and 18% for predicting no change"}}, "atoms_in_the_cell": {"C": 86, "H": 46}, "density_g_per_cm3": 1.672, "youngs_modulus_gpa": 78.041, "mean_coordination": 3.14, "mean_bond_length_angstrom": 1.434, "formation_energy_ev_per_atom": 0.145, "pressure_gpa": 0.423, "bulk_modulus_gpa": 55.726, "shear_modulus_gpa": 30.807, "hse06_gap_between_levels_at_gamma_ev": 1.144, "failures": ["It gave no response to a field. Its ε∞ was very uneven or far too large, as a level in the gap can make it, and is left out."], "structure_from_the_learned_potential": {"cubic_cell_side_angstrom": 10.234, "positions_angstrom": {"C": [[10.09, 7.925, 6.917], [3.818, 4.926, 8.093], [0.694, 4.535, 6.531], [6.394, 0.214, 8.114], [0.686, 2.265, 0.669], [3.518, 1.371, 2.935], [0.084, 0.423, 9.501], [1.23, 7.296, 0.274], [6.222, 0.68, 9.367], [8.659, 9.151, 0.023], [4.169, 0.623, 0.715], [5.027, 1.633, 6.873], [7.721, 9.883, 5.989], [6.82, 6.572, 8.281], [0.182, 9.825, 8.367], [8.508, 2.923, 5.058], [8.034, 2.383, 3.789], [8.197, 1.572, 7.201], [3.959, 3.354, 10.019], [7.311, 8.5, 5.67], [4.506, 2.406, 9.161], [3.605, 6.451, 6.12], [6.349, 8.897, 2.84], [5.499, 3.334, 5.167], [5.024, 0.208, 7.431], [3.296, 6.121, 7.486], [2.87, 5.502, 0.075], [5.945, 7.151, 1.158], [2.194, 1.562, 4.965], [0.794, 1.608, 9.686], [0.704, 8.079, 2.495], [9.585, 4.496, 6.53], [7.696, 8.752, 0.921], [3.865, 1.672, 1.631], [6.034, 3.739, 3.891], [0.631, 8.435, 5.94], [1.519, 8.262, 3.557], [8.06, 3.927, 9.783], [8.659, 5.354, 4.359], [8.599, 1.782, 5.908], [4.758, 1.01, 9.627], [10.144, 1.791, 1.716], [6.951, 3.152, 1.654], [9.288, 0.686, 1.542], [3.658, 2.999, 1.151], [4.692, 2.673, 7.79], [4.485, 5.603, 5.423], [3.573, 4.608, 9.462], [5.475, 1.988, 5.619], [4.846, 4.319, 5.958], [5.676, 7.747, 2.43], [2.414, 6.857, 8.318], [8.008, 3.631, 0.988], [4.038, 0.129, 8.608], [8.256, 0.957, 3.749], [1.603, 4.223, 5.459], [8.345, 0.58, 5.126], [2.673, 5.189, 1.431], [7.499, 7.48, 9.237], [4.797, 7.222, 3.517], [6.994, 3.005, 3.088], [1.478, 7.687, 4.961], [5.76, 5.013, 3.437], [2.845, 8.609, 3.068], [2.243, 6.627, 9.659], [3.731, 7.958, 3.994], [8.602, 8.357, 9.057], [4.48, 3.981, 7.282], [7.537, 0.313, 7.235], [3.723, 9.124, 9.446], [3.052, 7.666, 5.344], [9.643, 8.7, 8.088], [3.628, 9.563, 0.673], [0.01, 6.429, 0.31], [6.947, 7.697, 0.352], [8.846, 4.217, 5.3], [2.794, 2.22, 3.752], [2.824, 8.813, 1.635], [8.313, 0.243, 2.497], [2.989, 3.937, 1.996], [5.02, 5.957, 4.133], [7.462, 9.389, 2.136], [1.567, 4.298, 4.101], [1.515, 8.185, 1.278], [9.432, 0.014, 0.288], [2.501, 3.523, 3.305]], "H": [[9.064, 4.6, 7.475], [6.04, 9.379, 3.753], [7.689, 8.203, 4.696], [5.808, 1.225, 4.929], [2.757, 8.763, 9.149], [2.515, 3.805, 5.846], [6.206, 5.304, 2.501], [9.963, 6.14, 9.534], [1.167, 6.645, 4.911], [1.219, 3.189, 0.808], [8.496, 5.038, 3.33], [2.324, 0.486, 4.865], [8.895, 3.873, 1.558], [6.999, 0.956, 10.062], [1.416, 2.017, 8.897], [8.208, 4.995, 9.63], [6.229, 8.34, 5.672], [2.663, 1.854, 5.904], [9.896, 6.858, 6.93], [0.948, 10.096, 7.655], [6.293, 5.782, 8.81], [3.712, 0.372, 3.286], [6.056, 7.112, 7.711], [7.789, 5.945, 4.653], [1.867, 7.674, 7.882], [0.267, 5.501, 0.834], [3.197, 8.557, 5.972], [2.173, 5.916, 2.056], [4.906, 9.707, 6.638], [8.917, 3.421, 9.332], [10.168, 2.321, 2.656], [5.336, 6.317, 0.832], [9.384, 6.87, 0.798], [0.819, 4.883, 3.578], [9.94, 7.669, 2.531], [1.127, 1.777, 5.048], [1.176, 4.676, 7.494], [4.437, 8.308, 9.322], [3.09, 0.593, 8.33], [7.486, 6.11, 7.552], [7.725, 7.817, 6.403], [6.004, 3.047, 1.142], [8.055, 2.32, 7.955], [9.51, 6.03, 4.407], [7.147, 3.625, 9.269], [0.748, 9.511, 5.883]]}}, "structure_relaxed_by_dft": {"cubic_cell_side_angstrom": 10.234, "positions_angstrom": {"C": [[10.074, 7.932, 6.891], [3.818, 4.959, 8.093], [0.766, 4.486, 6.583], [6.37, 0.138, 8.1], [0.72, 2.274, 0.671], [3.581, 1.373, 2.944], [0.125, 0.42, 9.495], [1.187, 7.286, 0.269], [6.203, 0.636, 9.346], [8.657, 9.179, 0.006], [4.159, 0.629, 0.69], [5.038, 1.664, 6.85], [7.7, 9.804, 5.975], [6.801, 6.569, 8.288], [0.219, 9.801, 8.358], [8.519, 2.919, 5.117], [8.042, 2.413, 3.838], [8.222, 1.47, 7.23], [3.961, 3.372, 10.013], [7.299, 8.415, 5.644], [4.516, 2.431, 9.146], [3.596, 6.507, 6.127], [6.355, 8.964, 2.85], [5.514, 3.398, 5.158], [5.007, 0.221, 7.39], [3.289, 6.16, 7.481], [2.843, 5.508, 0.078], [5.913, 7.234, 1.145], [2.186, 1.524, 4.937], [0.833, 1.595, 9.682], [0.64, 8.089, 2.469], [9.655, 4.434, 6.59], [7.682, 8.805, 0.905], [3.902, 1.679, 1.634], [6.079, 3.826, 3.916], [0.585, 8.448, 5.892], [1.482, 8.229, 3.518], [8.035, 3.874, 9.802], [8.715, 5.36, 4.447], [8.559, 1.744, 5.946], [4.747, 1.023, 9.594], [10.199, 1.804, 1.724], [6.954, 3.045, 1.682], [9.338, 0.691, 1.546], [3.674, 3.01, 1.152], [4.708, 2.707, 7.782], [4.503, 5.666, 5.425], [3.564, 4.627, 9.461], [5.483, 2.036, 5.603], [4.853, 4.377, 5.954], [5.66, 7.831, 2.435], [2.382, 6.87, 8.318], [7.963, 3.628, 1.021], [4.009, 0.16, 8.567], [8.296, 0.961, 3.77], [1.656, 4.209, 5.481], [8.299, 0.557, 5.116], [2.662, 5.197, 1.437], [7.47, 7.527, 9.21], [4.789, 7.299, 3.527], [7.02, 3.015, 3.136], [1.458, 7.691, 4.937], [5.829, 5.107, 3.465], [2.801, 8.623, 3.024], [2.207, 6.621, 9.655], [3.707, 8.014, 3.976], [8.575, 8.391, 9.028], [4.484, 4.022, 7.278], [7.533, 0.194, 7.223], [3.654, 9.156, 9.399], [3.02, 7.717, 5.334], [9.643, 8.715, 8.063], [3.586, 9.595, 0.634], [10.196, 6.409, 0.287], [6.911, 7.769, 0.335], [8.898, 4.196, 5.364], [2.815, 2.213, 3.749], [2.763, 8.85, 1.604], [8.352, 0.263, 2.494], [3.008, 3.944, 2.005], [5.052, 6.033, 4.152], [7.472, 9.44, 2.128], [1.59, 4.292, 4.124], [1.449, 8.212, 1.243], [9.464, 0.019, 0.286], [2.524, 3.52, 3.309]], "H": [[9.135, 4.478, 7.546], [6.072, 9.439, 3.78], [7.652, 8.125, 4.657], [5.796, 1.272, 4.899], [2.664, 8.833, 9.114], [2.577, 3.769, 5.842], [6.303, 5.404, 2.538], [9.919, 6.161, 9.495], [1.17, 6.638, 4.924], [1.244, 3.209, 0.788], [8.632, 5.067, 3.397], [2.218, 0.446, 4.757], [8.815, 3.975, 1.6], [6.982, 0.9, 10.05], [1.456, 2.005, 8.891], [8.149, 4.944, 9.608], [6.214, 8.25, 5.684], [2.702, 1.712, 5.882], [9.919, 6.855, 6.93], [1.031, 10.024, 7.674], [6.281, 5.793, 8.854], [3.813, 0.383, 3.306], [6.031, 7.072, 7.687], [7.797, 5.904, 4.701], [1.828, 7.683, 7.877], [0.221, 5.459, 0.775], [3.155, 8.617, 5.955], [2.144, 5.912, 2.067], [4.866, 9.733, 6.581], [8.935, 3.391, 9.4], [10.21, 2.346, 2.663], [5.289, 6.401, 0.829], [9.333, 6.83, 0.794], [0.815, 4.858, 3.609], [9.873, 7.684, 2.502], [1.141, 1.822, 5.074], [1.256, 4.588, 7.549], [4.347, 8.32, 9.259], [3.071, 0.65, 8.282], [7.482, 6.079, 7.587], [7.742, 7.718, 6.352], [6.046, 2.773, 1.16], [8.19, 2.151, 8.062], [9.532, 6.075, 4.562], [7.152, 3.512, 9.27], [0.672, 9.531, 5.816]]}}, "run_times": ["melt and quenches on learned NEPs in LAMMPS, and an anneal on PET-MAD-S 1.6, 6 runs (131 to 132 atoms): 4,568 to 5,992 s each on 4 vCPUs (Intel Xeon).", "r²SCAN+rVV10 relaxation in VASP, 5 runs (131 to 132 atoms): 503 to 873 s each on 16 vCPUs (AMD EPYC, Intel Xeon).", "r²SCAN response to a field in VASP, with no result, 2 runs: 3,370 to 4,529 s each on 16 vCPUs (Intel Xeon).", "r²SCAN+rVV10 elastic constants in VASP, 5 runs (131 to 132 atoms): 634 to 912 s each on 16 vCPUs (AMD EPYC, Intel Xeon).", "HSE06 levels in VASP, 3 runs (131 to 132 atoms): 83 to 105 s each on 16 vCPUs (AMD EPYC, Intel Xeon).", "r²SCAN optical spectrum in VASP, 3 runs (131 to 132 atoms): 160 to 388 s each on 16 vCPUs (AMD EPYC, Intel Xeon).", "r²SCAN response to a field in VASP (132 atoms): 1,291 s on 16 vCPUs (Intel Xeon).", "r²SCAN+rVV10 force constants in VASP (132 atoms): 666 s on 16 vCPUs (AMD EPYC)."]}